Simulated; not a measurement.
{"formula": "LaTa3O9", "space_group": "Pnma", "property": "point defect", "of": {"defect": "Pm on La's site"}, "method": {"name": "HSE06 supercell at one k-point, with the atoms held where r²SCAN left them after a search in PBEsol, and corrected for its size, with the 4f electrons of Pm held in the core, as many as Pm³⁺ has", "program": "VASP 6.6.1, with our DFT code for the band gap and the permittivities, and pydefect 0.10.1 for the correction", "known_error": "This sort of defect wasn't checked systematically, but donors' levels deeper than 0.1 eV were 0.3 eV from measured ones on average, and anion vacancies' 0.5 eV; any level at which the 4f shell of Pm gains or loses an electron is missing, and so is any charge that needs one."}, "notes": ["Charges from +2 to −2 were calculated, in a supercell of 104 atoms whose images lie 10.1 Å apart. There, at one mean-value k-point, away from Γ, VASP relaxed 16 defect structures with PBEsol, and then, with r²SCAN, the best at each charge that the defect held. A relaxation stops, often at its first step in the second functional, once it is predicted to gain under 4 meV more in the first or 8 meV in the second, and that gain is counted. One that runs out of steps may have up to 50 meV left. The size correction (after Kumagai and Oba) uses a static permittivity taken as 30 to over 200 by axis. In our DFT code's perturbation theory with r²SCAN a polar vibration is too near zero in frequency to fix the permittivity, and that vibration is taken as real and very soft.", "The 4f electrons of Pm are held in the core, so any band edge, level or trapping that they would bring is left out.", "An electron that might trap itself beside it wasn't sought. This Pm has no valence electron left to give once the defect's charge is 0, so at +2 the further holes are on the host's atoms. Only the nearest neighbours are listed, so longer bonds may be left out.", "In such a compound of Ta, HSE06's gap may be too wide as well as too narrow, and the levels' depths err with it.", "The remaining notes are on the crystal's structure and ground state.", "In a wide-gap oxide of Ti, V, Nb, Ta, Mo or W, the gap in r²SCAN is typically 0 to 15% below the measured edge of absorption, by our tests."], "caution": "Some of these results are doubtful; see the notes after them.", "structure": {"cell": {"a": 6.589, "b": 7.685, "c": 12.528}, "sites": [["La", "4c", 0.0486, 0.25, 0.5231], ["Ta", "4a", 0, 0, 0], ["Ta", "8d", 0.2188, 0.0022, 0.2836], ["O", "4c", 0.1918, 0.25, 0.3186], ["O", "4c", 0.2938, 0.25, 0.7959], ["O", "4c", 0.4364, 0.25, 0.5204], ["O", "8d", 0.0271, 0.0327, 0.1565], ["O", "8d", 0.0899, 0.017, 0.6657], ["O", "8d", 0.2165, 0.5278, 0.4568]], "relaxed_in": "r²SCAN", "starting_structure": "a measured one from the Crystallography Open Database"}, "values": {"host_band_gap_eV": 4.29, "stable_charges": null, "transition_levels": [{"charges": "+2/+1", "above_valence_band_eV": null, "below_conduction_band_eV": null}, {"charges": "+1/0", "above_valence_band_eV": null, "below_conduction_band_eV": null}]}, "ground_state": {"method": "r²SCAN", "program": "our DFT code", "energy_above_hull_meV_per_atom": 0, "magnetic_order": "none"}, "notes_on_the_results": {"notes": ["VASP then ran HSE06 on three of the defect's structures and on the perfect cell, with the atoms held. Those are the states that were stable in r²SCAN or might become so, and the hybrid hasn't tested any other charge. The valence-band top is the perfect cell's highest level, moved by r²SCAN's step from its k-point to the true top, and the gap of 4.3 eV is HSE06's by our DFT code. These values leave out spin–orbit coupling, which narrows the ground state's gap by 0.03 eV.", "The study in r²SCAN has these doubts. A hole traps itself beside it by 0.57 eV, and in the perfect crystal by 0.54 eV, so the defect hardly binds it, and the energy and levels at a charge of +1 aren't counted. Whether a charge more positive than 0 is stable isn't known, since that turns on an energy that this method can't give. The hybrid ran only on its structures, so a level beside a charge of +1 isn't settled here either.", "As the Fermi level rises through the gap, the defect's charge seems to go from +2 to +1, then 0. (+2/+1) isn't settled, and came out 0.44 eV above the valence-band top and 3.86 eV below the conduction-band bottom. (+1/0) isn't settled, and came out 0.44 eV above the valence-band top and 3.85 eV below the conduction-band bottom. No negative state was found to be stable in the gap.", "Counting from the valence-band top, the study from r²SCAN's energies, in the same gap, has (+2/+1) unsettled at 0.14 eV; (+1/0) at 0.57 eV. That study's energy at a charge of +1 isn't plain r²SCAN's, whose self-interaction tends to spread a carrier. The trapped hole's energy is taken from its orbital, as calculated in the same structure without that carrier. Not all of that study's levels are settled.", "At a charge of 0, it has 9 O at 2.42 to 2.76 Å, where La had 9 O at 2.46 to 2.82 Å. At a charge of +1, with one unpaired electron and 73% of the atoms' spin on two O, it has 9 O at 2.42 to 2.90 Å, where La had 9 O at 2.46 to 2.82 Å. At a charge of +2, it has 9 O at 2.37 to 2.88 Å, where La had 9 O at 2.46 to 2.82 Å (of which 1 O is now 3.29 Å away), and lies 0.3 Å off the site, and one O atom has moved 0.8 Å off its site, and two O have formed a bond of 1.50 Å.", "At a charge of +2, HSE06 leaves a force of 1.1 eV/Å, net of any in the perfect cell, on an atom, so that state might gain up to some tenths of an eV by relaxing. With self-interaction taken out, the study in r²SCAN traps a hole 0.57 eV from the valence-band top, at a charge of +1. Methods can differ by half an eV or more on such a carrier, even on one structure.", "Another form of this crystal is 4 meV per atom lower, so this one may be unstable to a distortion that this supercell can't hold."]}, "run_times": {"this_property": ["Our DFT code, r²SCAN single point (52 atoms, 18 k-points): 13 s on 16 vCPUs (AMD EPYC).", "Our DFT code, HSE06 single point (52 atoms, 8 k-points): 3.9 min on 16 vCPUs (AMD EPYC).", "Our DFT code, r²SCAN single point with band energies (52 atoms, 32 k-points, bands at 4 k-points): 14 s on 16 vCPUs (AMD EPYC).", "Our DFT code, r²SCAN DFPT Γ-point phonons, permittivity and Born charges with their ground state (52 atoms, 18 k-points, further k-points of its own for the field's response): 5.3 min on 16 vCPUs (AMD EPYC).", "Our DFT code, r²SCAN DFPT Γ-point phonons with their ground state (52 atoms, 72 k-points): 11 min on 16 vCPUs (AMD EPYC).", "pydefect, finite-size charge corrections, 25 runs: 3 to 11 s each on 4 vCPUs (AMD EPYC), summing to 2.0 min.", "Its runs, timed or not, include those on the perfect crystal, and the semilocal search for the defect's structures."]}}